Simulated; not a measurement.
{"formula": "SrGaO(BO3)", "space_group": "Pbam", "property": "refractive index and optical absorption", "method": {"name": "r²SCAN by independent particles, moved to HSE06's gap, without excitons, local fields, phonons or spin–orbit coupling", "program": "dft", "known_error": "In our tests on 54 crystals with direct gaps over 1.2 eV, it missed the refractive index measured below the gap by 3% on average, while Abbe numbers were about a quarter too high, and absorption near the edge was often only half the measured."}, "notes": ["The remaining notes are on the crystal's structure and ground state.", "The gap in r²SCAN is typically 20 to 30% too narrow, by our tests."], "caution": "The crystal's structure or ground state is in some doubt; see the notes after the results.", "structure": {"cell": {"a": 9.036, "b": 15.44, "c": 5.912}, "sites": [["Sr", "4g", 0.0726, 0.121, 0], ["Sr", "4h", 0.2138, 0.9796, 0.5], ["Ga", "8i", 0.0379, 0.6536, 0.2493], ["B", "4g", 0.2063, 0.425, 0], ["B", "4h", 0.0178, 0.1873, 0.5], ["O", "4g", 0.1547, 0.6454, 0], ["O", "4g", 0.1614, 0.9674, 0], ["O", "4h", 0.0294, 0.0993, 0.5], ["O", "4h", 0.1229, 0.6078, 0.5], ["O", "8i", 0.0105, 0.2309, 0.2956], ["O", "8i", 0.1406, 0.4034, 0.2037]], "relaxed_in": "r²SCAN", "starting_structure": "a calculated one from the Materials Project"}, "values": {"refractive_index_at_long_wavelengths": 1.61, "electronic_permittivity": 2.6, "refractive_index_at_589_nm": 1.63, "refractive_index_at_589_nm_by_polarisation": {"along a": 1.61, "along b": 1.62, "along c": 1.65}, "birefringence_at_long_wavelengths": 0.036, "birefringence_at_589_nm": 0.038, "abbe_number": 58, "onset_of_direct_absorption_at_1_per_μm_eV": 6.04, "onset_above_band_gap_eV": 0.44, "onset_of_direct_absorption_at_10_per_μm_eV": 6.84, "direct_absorption_at_589_nm_per_μm": 0, "efficiency_of_an_ideal_solar_cell_0.5_μm_thick_by_direct_absorption_percent": 0.0}, "ground_state": {"method": "r²SCAN", "program": "dft", "energy_above_hull_meV_per_atom": 5, "magnetic_order": "none"}, "notes_on_the_results": {"notes": ["Every transition is moved up by 1.16 eV, which makes the least direct gap 5.60 eV, as in HSE06. That is also its band gap.", "The transition across r²SCAN's least direct gap, at Γ, is weak: its Kane energy 2|p|²/m is 0.22 eV, as a mean over polarisations (0.00 along a, 0.00 along b and 0.67 along c). The first transition at that point whose mean Kane energy is 1 eV or more lies 0.74 eV higher.", "Direct absorption that is under 1 per μm, but can still matter in a thick piece, begins at the least direct gap of 5.60 eV.", "Some polarisation reaches 1 per μm at 6.01 eV, and at 6.18 eV all of them do, a spread of 0.17 eV. By axis, it is first reached at 6.05 eV along a, 6.01 eV along b and 6.18 eV along c.", "Up to 13 eV, the mean ε₂, smoothed by 0.1 eV, has a peak of 2.9 at 10.8 eV.", "The onsets share the error of HSE06's gap. In our tests on crystals other than halides to which it gave 4 to 6 eV, HSE06 missed 14 measured band gaps by 0.4 eV on average, nearly always too narrow, and 28 edges of absorption by as much, either way.", "The remaining notes are on the crystal's structure and ground state.", "The crystal's relaxation began in space group P2_12_12 with 56 atoms in the primitive cell, and ended within 0.03 Å of the higher symmetry of space group Pbam.", "The crystal lies 5 meV per atom above another structure of this formula, a measured one (COD 1511162) in space group Pccn."]}, "run_times": {"this_property": ["HSE06 single point with band energies (56 atoms, 8 k-points, bands at 4 k-points): 52 s on 32 vCPUs (AMD EPYC).", "r²SCAN single point with independent-particle optics (56 atoms, 24 k-points, 12-point k-mesh for the optics, 413 bands, k·p interpolation between the k-points): 1.9 min on 16 vCPUs (AMD EPYC).", "r²SCAN single point with independent-particle optics (56 atoms, 24 k-points, 1 k-point for the optics, 138 empty bands): 53 s on 16 vCPUs (AMD EPYC).", "Together these used 73 vCPU-minutes."]}}